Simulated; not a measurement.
{"formula": "BiSe2", "space_group": "C2/m", "property": "refractive index and optical absorption", "method": {"name": "r²SCAN with spin–orbit coupling, by independent particles, with the shift that would give HSE06's gap without the coupling, and without excitons, local fields or phonons", "program": "dft", "known_error": "In our tests it missed 15 measured gaps of compounds of Tl, Pb or Bi by 0.4 eV on average, mostly too low, and eight refractive indices were 4% too high."}, "notes": ["Each transition is smeared by 0.1 eV, which limits how well an onset is placed.", "Local fields would lower the index and the absorption most for light polarised perpendicular to its layers. In our tests on four layered semiconductors, that index less the one within the layers was 0.2 to 0.6 too high, so a large birefringence may be half the real one, and a small one many times too small or of the wrong sign.", "The remaining notes are on the crystal's structure and ground state.", "The ground state's two gaps alone don't show whether spin–orbit coupling has inverted the bands.", "Without spin–orbit coupling, the gap in r²SCAN+rVV10 of a compound of Pb, Bi or Po can be far wider than the real one, as it is in PbTe and Bi₂Te₃.", "With spin–orbit coupling a gap in r²SCAN+rVV10 is usually too narrow, unless the bands are inverted, so it needn't be nearer the real one than the gap without."], "structure": {"cell": {"a": 16.75, "b": 4.163, "c": 12.068, "beta": 127.48}, "sites": [["Bi", "4i", 0.1102, 0, 0.3941], ["Bi", "4i", 0.1988, 0, 0.0945], ["Se", "4i", 0.1551, 0, 0.8367], ["Se", "4i", 0.2895, 0, 0.6558], ["Se", "4i", 0.4152, 0, 0.4567], ["Se", "4i", 0.4635, 0, 0.0591]], "relaxed_in": "r²SCAN+rVV10", "starting_structure": "a calculated one from the Materials Project"}, "values": {"refractive_index_at_long_wavelengths": 4.12, "electronic_permittivity": 17.0, "refractive_index_at_589_nm": 4.6, "refractive_index_at_589_nm_by_polarisation": {"along b": 3.69, "nearly perpendicular to the ab plane": 4.45, "at 5° from a": 5.62}, "birefringence_at_long_wavelengths": 0.808, "birefringence_at_589_nm": 1.935, "abbe_number": null, "onset_of_direct_absorption_at_1_per_μm_eV": 0.95, "onset_above_band_gap_eV": 0.18, "onset_of_direct_absorption_at_10_per_μm_eV": 1.36, "direct_absorption_at_589_nm_per_μm": 44, "efficiency_of_an_ideal_solar_cell_0.5_μm_thick_by_direct_absorption_percent": 22.5}, "ground_state": {"method": "r²SCAN+rVV10", "program": "dft", "energy_above_hull_meV_per_atom": 15, "magnetic_order": "none"}, "notes_on_the_results": {"notes": ["Every transition is moved up by 0.29 eV, which without the coupling would make the least direct gap 1.30 eV, as in HSE06. The coupling narrows r²SCAN's least direct gap by 0.34 eV, to 0.66 eV, which the shift makes 0.95 eV. It narrows r²SCAN's band gap by 0.47 eV, and the same change turns the 1.24 eV in HSE06 into 0.77 eV.", "Some polarisation reaches 1 per μm at 0.95 eV, and at 1.15 eV all of them do, a spread of 0.20 eV.", "Up to 8 eV, the mean ε₂, smoothed, has a peak of 18 at 2.2 eV.", "Light of 589 nm lies above the direct gap, so the index there is the real part of a complex one, which we haven't tested and which can change fast with the wavelength. The mean index doesn't rise from 656 nm to 486, where it is 4.63 and 3.83, so it has no Abbe number.", "Sunlight (AM1.5G) offers 56.5 mA/cm² above the band gap of 0.77 eV, of which a film 500 nm thick on a mirror, with no reflection at its front, absorbs 50.3. With only the radiative loss of a perfect absorber with that gap, a film's efficiency would be 22.5%.", "Without the coupling, by the same functional and shift, absorption would reach 1 per μm at 1.32 eV, which is 0.08 eV above its band gap of 1.24 eV; the spread between polarisations would be 0.32 eV; at 589 nm the absorption would be 25 per μm and the index 4.79; a film's efficiency would be 30.6%."]}, "run_times": {"this_property": ["r²SCAN single point, 2 runs (12 atoms): 10 s (36 k-points) and 33 s (120 k-points) on 4 vCPUs.", "r²SCAN single point with band energies (12 atoms, 36 k-points, bands at 74 k-points): 12 s on 16 vCPUs (AMD EPYC).", "r²SCAN single point with band energies, 4 runs (12 atoms, 36 k-points): from 17 s (bands at 42 k-points) to 40 s (bands at 45 k-points) on 4 vCPUs, summing to 1.9 min.", "HSE06 single point with band energies (12 atoms, 54 k-points, bands at 4 k-points): 5.2 min on 16 vCPUs (Intel Xeon).", "r²SCAN+SOC single point with band energies (12 atoms, 36 k-points, with a search for the band edges): 14 min on 16 vCPUs (Intel Xeon).", "r²SCAN+SOC ground state and band symmetries (12 atoms, 6×6×6 k-mesh): 3.5 min on 16 vCPUs (AMD EPYC).", "r²SCAN+SOC single point with independent-particle optics (12 atoms, 36 k-points, 288-point k-mesh for the optics, 120 empty bands): 22 min on 16 vCPUs (AMD EPYC).", "r²SCAN single point with independent-particle optics (12 atoms, 36 k-points, 288-point k-mesh for the optics, 60 empty bands): 78 s on 16 vCPUs (Intel Xeon).", "r²SCAN single point with independent-particle optics (12 atoms, 60 k-points, 60 empty bands): 20 min on 4 vCPUs (Intel Xeon).", "Together these used 14 vCPU-hours."]}}